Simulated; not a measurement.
{"formula": "U2MnC3", "space_group": "Immm", "property": "orbital make-up of the electronic states", "method": {"name": "r²SCAN, with Löwdin's projections of the states", "program": "our DFT code", "known_error": "In our tests on 61 crystals, our DFT code and VASP agreed within 0.05 eV on a centre and 1 point on a share nine times in ten, but another choice of orbitals often changes a share by 10 to 60% of itself, and typically moves a centre by 0.1 eV, or by 0.3 for an early metal's d and 0.7 for a metal's p."}, "notes": ["Our DFT code projects the states on free atoms' orbitals, made orthogonal by Löwdin's method, and our own script averages over energy, so counts and shares are approximate.", "A shell's centre is the mean energy of the middle 80% of its filled states, over all its element's atoms, and its marks are the means around their 10% and 90% points. Its count includes its share of the bonds, so a formally empty shell has one too.", "Energies are from the Fermi level, and states are counted down to −12 eV, or −17 for U 6d and C 2p. A shell may have gaps between its marks, so its centre is a mean and needn't be a level. Weight in a distant band can pull a mark far out, and the centre too.", "In reality the 5f states of U are much changed by spin–orbit coupling and by correlation, which are left out, so their figures are only a rough guide.", "Densities of states are of both spins, and are converged to about 5%, except beside narrow peaks and in dips. Those at the Fermi level are averaged over about 0.1 eV, so beside a steep edge they take in its tail.", "The rest of the states lies in shells that aren't named, such as most elements' outer s, or in no orbital, as between the atoms. Most metals' empty p shells aren't projected on, so their neighbours' counts and shares take in part of that weight.", "The d shell of U is wide enough to take in part of the neighbours' states, so its weight in the filled states and at the Fermi level can be too high.", "The remaining notes are on the crystal's structure and ground state.", "A partly filled 5f shell has several states in r²SCAN, and a calculation can end in one that is up to 0.1 eV per atom above the lowest, with another gap and another ranking of the magnetic orders. In our tests, r²SCAN's volumes for metals with moments on uranium ran from 4% too small to 7% too large. In our tests against measurement, r²SCAN bound uranium's carbides too weakly, by 0.05 to 0.3 eV per atom, and most where they have least carbon.", "DFT can miss strong correlation in the 5f bands of uranium, so the real states at the Fermi level may be quite different.", "r²SCAN can give a metal moments that are too large, or that the real one lacks, and can choose the wrong order."], "caution": "The crystal's structure or ground state is in some doubt; see the notes after the results.", "structure": {"cell": {"a": 3.35, "b": 3.796, "c": 12.547}, "sites": [["U", "4i", 0, 0, 0.3532], ["Mn", "2a", 0, 0, 0], ["C", "2d", 0.5, 0, 0.5], ["C", "4i", 0, 0, 0.1668]], "relaxed_in": "r²SCAN", "starting_structure": "a calculated one, made by putting other elements into a structure from the Materials Project or the Crystallography Open Database and relaxing it with the learned potential PET-OMat"}, "values": {"filled_shells": {"U 6d": {"electrons_per_atom": 2.7, "centre_eV": null, "lower_mark_eV": null, "upper_mark_eV": -1.0}, "U 5f": {"electrons_per_atom": 2.7, "centre_eV": -1.17, "lower_mark_eV": -3.7, "upper_mark_eV": -0.2}, "Mn 3d": {"electrons_per_atom": 5.5, "centre_eV": -2.8, "lower_mark_eV": -5.4, "upper_mark_eV": -0.9}, "C 2p": {"electrons_per_atom": 3.0, "centre_eV": -2.75, "lower_mark_eV": -4.8, "upper_mark_eV": -1.1}}, "states_at_the_fermi_level_per_eV_per_atom": 0.57, "mean_states_per_eV_per_atom_in_ranges_from_the_fermi_level": {"−1.5 to 0 eV": 0.85, "−0.3 to 0 eV": 0.78, "0 to 0.3 eV": 0.67, "0 to 1.5 eV": 1.67}, "shares_at_the_fermi_level_percent": {"U 5f": 68, "C 2p": 10, "Mn 3d": 10, "U 6d": 9, "the rest": 3}, "states_at_the_fermi_level_per_eV_per_atom_of_its_element": {"U 6d": 0.16, "U 5f": 1.16, "Mn 3d": 0.33, "C 2p": 0.11}}, "ground_state": {"method": "r²SCAN", "program": "our DFT code", "energy_above_hull_meV_per_atom": 0, "magnetic_order": "antiferromagnetic"}, "notes_on_the_results": {"notes": ["Part of U 6d lies far down, among the s bands, which pull its lower mark down to −10.2 eV, and can pull its centre too, which comes out at −3.98 eV, so neither is given as a value.", "Within 1.5 eV of the Fermi level the density of states, per eV and atom and averaged over about 0.1 eV, is highest (2.76) at +1.40 eV. Within 1.5 eV of the Fermi level it is lowest (0.42) at −0.65 eV.", "The remaining notes are on the crystal's structure and ground state.", "The ground state's moments on uranium are the spins alone, without the orbital moments that spin–orbit coupling brings. The real moments on uranium, and their order, may be quite different, and in many such metals they vanish.", "In its magnetic order, a distortion shifts atoms by up to 0.02 Å, which is averaged out in the structure that is given.", "Spin–orbit coupling takes the ground state's density of states at the Fermi level from 0.57 to 0.76 per eV per atom. So large a change may come from a sharp peak, and is then unreliable."]}, "run_times": {"this_property": ["Our DFT code, r²SCAN single point with density of states (12 atoms, 605 k-points, 3,600-point k-mesh for the density of states, spin-polarised): 3.9 min on 16 vCPUs (Intel Xeon)."]}}